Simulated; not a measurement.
{"formula": "Mn2AuBr8", "space_group": "C2/m", "property": "band gap", "method": {"name": "HSE06, without phonons or spin–orbit coupling", "program": "dft", "known_error": "In our tests HSE06 and r²SCAN disagreed on which magnets are half-metals, as on Co₂MnSi and Co₂FeSi, and we have no test of one spin's gap against measurement."}, "notes": ["HSE06 exaggerates a metal's splitting of the spins, and can make a half-metal of one that really has no such gap, or no moments.", "The calculation keeps the crystal's symmetry, so it could miss a gap that needs orbitals or charges to order, or atoms to pair.", "The remaining notes are on the crystal's structure and ground state.", "r²SCAN+U+rVV10 can choose the wrong magnetic order, or give one to a crystal that really has none."], "caution": "The crystal's structure or ground state is in some doubt; see the notes after the results.", "values": {"band_gap_eV": 0.0, "gap_of_one_spin_eV": 1.98, "sizes_of_the_largest_moments_within_atomic_spheres_μB": {"Mn": 4.28}}, "structure": {"cell": {"a": 11.549, "b": 7.099, "c": 10.576, "beta": 130.43}, "sites": [["Mn", "4i", 0.0848, 0, 0.3962], ["Au", "2a", 0, 0, 0], ["Br", "4i", 0.1792, 0, 0.6894], ["Br", "4i", 0.3428, 0, 0.4845], ["Br", "8j", -0.0249, 0.242, 0.1462]], "relaxed_in": "r²SCAN+U+rVV10 (U = 1.7 eV on Mn)", "starting_structure": "a calculated one from the Alexandria database"}, "ground_state": {"method": "r²SCAN+U+rVV10", "program": "dft", "energy_above_hull_meV_per_atom": 93, "band_gap_eV": 0.0, "band_gap_with_spin_orbit_eV": 0.0, "magnetic_order": "ferromagnetic", "kind_of_order_is_decided_in_this_method": false}, "notes_on_the_results": {"notes": ["The valence and conduction bands overlap, by at least 0.16 eV.", "It is a half-metal in HSE06: the minority spin has a gap of 1.98 eV, with the Fermi level about 1.0 eV above the gap's lower edge.", "In r²SCAN+U+rVV10 it is a half-metal too.", "The remaining notes are on the crystal's structure and ground state.", "The crystal's relaxation moved far from the starting structure.", "The magnetic order is undecided, since the lowest states are too close to rank with confidence.", "The crystal comes out as a metal with its U, which suits insulators: a U favours moments, and an order of charges or orbitals that would open a gap can be missed."]}, "run_times": {"this_property": ["HSE06 single point with band energies (11 atoms, 48 k-points, bands at 8 k-points, spin-polarised): 79 s on 16 vCPUs (Intel Xeon).", "HSE06 single point with band energies (11 atoms, 48 k-points, bands at 8 k-points, spin-polarised): 52 s on 32 vCPUs (Intel Xeon).", "PBEsol+U single point, 2 runs (11 atoms, 12 k-points, spin-polarised): 5 to 6 s each on 4 vCPUs (Intel Xeon).", "PBEsol+U search for the lowest filling of the orbitals (11 atoms, 12 k-points, spin-polarised, light settings): 7 s on 4 vCPUs (Intel Xeon).", "Together these used 50 vCPU-minutes."]}}